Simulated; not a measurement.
{"formula": "BaPdSc2Se4", "space_group": "Cmcm", "property": "point defect", "of": {"defect": "Sc vacancy"}, "method": {"name": "r²SCAN supercell at one k-point, searched from several starting structures in PBEsol, corrected for its size, and set against HSE06's band edges", "program": "VASP 6.6.1, with our DFT code for the band edges and the permittivity, and pydefect 0.10.1 for the correction"}, "notes": ["Two or more of the vacancy's holes can bond the anions around it in many ways, and the search began from few of those. In our tests on cations' vacancies a wider one lowered some states by over 1 eV, and changed the stable charges of 25 of 38, mostly by adding a positive one low in the gap. So at the charges that hold that many holes the energy may be too high, and a stable charge or a level may be missing or wrong. Whether a charge more positive than −2 is stable isn't known, since that turns on an energy that this method can't give."], "caution": "Some of these results are doubtful; see the notes after them.", "structure": {"cell": {"a": 4.052, "b": 13.58, "c": 13.927}, "sites": [["Ba", "4c", 0, 0.1227, 0.25], ["Pd", "4c", 0, 0.8421, 0.25], ["Sc", "8f", 0, 0.369, 0.0737], ["Se", "4a", 0, 0, 0], ["Se", "4c", 0, 0.4496, 0.25], ["Se", "8f", 0, 0.2639, 0.6009]], "relaxed_in": "r²SCAN", "starting_structure": "a calculated one from the Alexandria database"}, "values": {"host_band_gap_eV": 1.06, "stable_charges": [-2, -3], "further_charges_may_be_stable": true, "transition_levels": [{"charges": "-2/-3", "above_valence_band_eV": null, "below_conduction_band_eV": null}], "formation_energy_with_fermi_level_at_valence_band_top_eV": {"-2": null, "-3": 1.49}, "formation_energy_with_fermi_level_in_mid_gap_eV": -0.11, "growth_for_these_energies": {"favours_the_defect": "most", "chemical_potentials_from_elements_at_0_K_eV": {"Sc": -3.75}, "in_equilibrium_with": ["the phases into which the crystal would decompose, in its place", "elemental Pd", "solid BaSc₂Se₄ (structure by analogy)", "solid BaSe from the Materials Project", "solid Pd₄Se from the Materials Project"]}}, "ground_state": {"method": "r²SCAN", "program": "our DFT code", "energy_above_hull_meV_per_atom": 101, "magnetic_order": "none"}, "notes_on_the_results": {"notes": ["Charges from +3 to −3 were calculated, in a supercell of 80 atoms whose images lie 12.2 Å apart. There, at one mean-value k-point, away from Γ, VASP relaxed 13 defect structures with PBEsol, and then, with r²SCAN, the best at each charge that the defect held. A relaxation stops, often at its first step in the second functional, once it is predicted to gain under 4 meV more in the first or 8 meV in the second, and that gain is counted. One that runs out of steps may have up to 50 meV left. The size correction (after Kumagai and Oba) uses a static permittivity taken as 20 to 70 by axis. In our DFT code's perturbation theory with r²SCAN a polar vibration is too near zero in frequency to fix the permittivity, and that vibration is taken as real and very soft.", "Aligned by the mean electrostatic potential, HSE06's valence-band top lies 0.28 eV below r²SCAN's, and its conduction-band bottom 0.22 eV above r²SCAN's, whose gap is 0.57 eV with the supercell's settings. Unless it is said below, a deep level stays put while those edges move, so its depth changes by that edge's shift.", "The level (−2/−3) isn't settled: at a charge of −2, its hole might trap itself in so polar a crystal, and no distortion that would trap it was calculated. It isn't known whether the defect can turn positive.", "At a charge of −3, its 6 nearest Se (at first 2.69 to 2.88 Å away) move by up to 0.2 Å outwards and 0.1 Å inwards, and its 2 nearest Pd (at first 3.20 Å away) move about 0.15 Å outwards.", "These energies put the crystal 101 meV per atom above its competing phases of other formulas, so it is taken as level with them, which narrows the chemical potentials' range or fixes them.", "Not every starting structure settled in the search for a distortion that traps a hole at a charge of −1, so a lower state at a charge of 0 may have been missed.", "These further numbers aren't settled. A state at a charge of −2 isn't counted, since a carrier might trap itself more deeply. If it is counted, then by r²SCAN's own states, at −1, −2 and −3, (−1/−2) lies 0.05 eV inside the valence band, and (−2/−3) lies 0.08 eV above the valence-band top. A carrier in a wide orbital is counted from its band edge there, and moves with it from r²SCAN to HSE06. The energy of so spread a hole depends on the cell. At its one k-point, the perfect crystal's highest filled level lies 0.16 eV below the valence-band top.", "These numbers aren't settled, and are only for information. With the Fermi level at the valence-band top, the formation energy came out at 1.39 eV or less at a charge of 0, 1.40 eV or less at −1 and 1.43 eV or less at −2. A bound isn't a run's energy, but that of the next charge with a weakly bound carrier added.", "With the Fermi level less than 0.57 eV below the conduction-band bottom its energy is below zero, so it would form until it had pushed the Fermi level back. No growth is in equilibrium with so unstable a crystal. Its own atoms' chemical potentials are on average 0.10 eV higher than those that are used, and one element's may be many times that, which would shift the formation energies, but not the levels.", "The remaining notes are on the crystal's structure and ground state.", "At its size, the gap in r²SCAN is typically 20 to 40% too narrow, by our tests, and can be under half the real one."], "on_the_method": {"known_error": "This sort of defect wasn't checked systematically, but donors' levels deeper than 0.1 eV were 0.4 eV from measured ones on average, and anion vacancies' 0.6 eV; formation energies were 0.5 eV off for Schottky and Frenkel pairs, nearly all in halides, and a like calculation of neutral oxygen vacancies was 0.8 eV off."}}, "run_times": {"this_property": ["Our DFT code, r²SCAN single point (16 atoms, 24 k-points): 17 s on 4 vCPUs (Intel Xeon).", "Our DFT code, HSE06 single point with band energies (16 atoms, 40 k-points, bands at 3 k-points): 3.4 min on 16 vCPUs (Intel Xeon).", "Our DFT code, r²SCAN single point with band energies (16 atoms, 96 k-points, bands at 4 k-points): 29 s on 4 vCPUs (Intel Xeon).", "Our DFT code, r²SCAN DFPT Γ-point phonons, permittivity and Born charges with their ground state (16 atoms, 96 k-points, further k-points of its own for the field's response): 3.0 min on 16 vCPUs (Intel Xeon).", "Our DFT code, r²SCAN DFPT Γ-point phonons with their ground state (16 atoms, 450 k-points): 9.5 min on 16 vCPUs (Intel Xeon).", "pydefect, finite-size charge corrections, 14 runs: 2 to 3 s each on 4 vCPUs, summing to 29 s.", "Its runs, timed or not, include those on the perfect crystal, and any on an element, but not those behind its hull of competing phases."]}}